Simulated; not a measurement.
{"material": "ZrO2 with Y on 6.25% of the cation sites and compensating vacancies on 1.56% of the O sites, with the dopants filling adjacent cation planes in turn, normal to the polar phase's b axis, stress-free", "wanted": "its permittivity, stiffness and piezoelectric constants", "series": ["ZrO2 with 2 Y on cation sites and 1 anion vacancy, in a cell of 32 formula units, stress-free: the dopants' arrangement changes", "ZrO2 with 2 X on cation sites and 1 anion vacancy, in a cell of 32 formula units, with the dopants filling adjacent cation planes in turn, normal to the polar phase's b axis, stress-free: the element X changes", "ZrO2 with 2n Y on cation sites and n anion vacancies, in a cell of 32 formula units, with the dopants filling adjacent cation planes in turn, normal to the polar phase's b axis, stress-free: the number n changes"], "method": "Plane-wave PAW DFT in our DFT code, at 0 K, in a neutral periodic cell of 32 formula units, Zr30Y2O63, with a smooth cutoff centred at 570 eV (510 in HSE06). Structures were searched with the learned potential PET-MAD, and relaxed on the forces of r²SCAN+rVV10. Vacancies and guest anions are on the lowest sites that a search of each stress-free phase found. The search for the tetragonal phase leans against forms in which Hf and Zr lose their eighth bond, so such a form can lie lower. The cell's edges are relaxed and its angles held, but for the monoclinic one. Values in r²SCAN, PBEsol, LDA and HSE06 are each relaxed again in that functional, on its own lattice. Gaps are between the last filled and the first empty level on four k-points that include Γ, after a search for lower electronic states. Optical permittivities and Born charges are by perturbation theory, on k-points that our DFT code refines. The ions' harmonic response, the stiffness and the Berry phases are by finite differences on the k-point (¼, ¼, ¼), and in HSE06 on those four points.", "definitions": "Permittivities are relative and at fixed strain, stiffnesses are at fixed field, and piezoelectric constants are the proper ones. All are those of one domain, with no part from moving walls, hopping defects or a change of phase. Axes 1, 2 and 3 are x, y and z, which lie along or near each cell's a, b and c. In the polar phase a is the long axis, and c points along the polarisation as counted from the fluorite structure. The tetragonal phase has a cell like the fluorite's, and its fourfold axis is that of its largest shift, which is usually a. d33f is along c, with the plane across it clamped. A mean is a third of the trace. The effective polar frequency is that at which one vibration with all the Born charges' strength would give the ions' part of the permittivity. The shifts are means along axis 3, for a field or a strain along it, and linearity is tested only there. Coordinations are Hoppe's effective ones.", "known_errors": ["Mean errors of r²SCAN+rVV10 against measurements at room temperature, with marks that were set beforehand: monoclinic and polar fluorites' static permittivity, 17% on 4 values (mark 25%); bulk yttria-stabilised zirconia's static permittivity, 21% on 4 values (mark 20%) and 44% on 1 change with doping, which misses; doped tetragonal and cubic films' static permittivity, 41% on 6 values (mark 25%), which misses; yttria-stabilised zirconia's optical permittivity, 9% on 1 value (mark 10%).", "For HfO2 and its alloys alone, the sizes were off by these amounts: static permittivity −31 to +145% (8 values).", "For ZrO2 and its alloys alone, the sizes were off by these amounts: static permittivity −11 to +27% (6 values); optical permittivity +9% (1 value).", "Laboratories differ by up to about half on these permittivities. Stiffnesses, piezoelectric constants, strained films and uncompensated vacancies weren't checked against measurements.", "Against denser k-meshes, in one or two doped cells, the semilocal permittivities, stiffnesses and e33 moved by 0.2% at most, and the shears' e by under 2%, but the one k-point splits tetragonal HfO2's two equal principal values by up to 6%.", "In 16 polar cells VASP, along our DFT code's patterns of shifts, differed on average by 2.9% in the ions' part of ε33, 3.7% in e33 and 0.6% in C33.", "In 3 doped hafnias, the standard deviation between two or three quasi-random arrangements was 0 to 2% in the monoclinic phase's mean static permittivity, 1 to 5% in the polar one's, 18 to 39% in the tetragonal one's and 7 to 43% in e33.", "In 5 doped zirconias, the standard deviation between two or three quasi-random arrangements was 0 to 1% in the monoclinic phase's mean static permittivity, 1 to 10% in the polar one's, 2 to 7% in the tetragonal one's and 3 to 32% in e33."], "phases": {"polar orthorhombic (Pca2₁)": {"mean_static_permittivity": {"r²SCAN+rVV10": 25.8, "r²SCAN": 26.6, "PBEsol": 27.1, "LDA": 25.5, "HSE06": 25.7}, "static_permittivity_11_22_33": {"r²SCAN+rVV10": [21.3, 26.5, 29.5], "r²SCAN": [21.8, 27.7, 30.4], "PBEsol": [22.6, 28.5, 30.2], "LDA": [21.2, 26.4, 29.0], "HSE06": [21.1, 26.6, 29.4]}, "mean_optical_permittivity": {"r²SCAN+rVV10": 4.97, "r²SCAN": 4.94, "PBEsol": 5.42, "LDA": 5.4, "HSE06": 4.6}, "e33_C_per_m2": {"r²SCAN+rVV10": -1.72, "r²SCAN": -1.49, "PBEsol": -1.59, "LDA": -1.87, "HSE06": -1.38}, "e31_C_per_m2": {"r²SCAN+rVV10": -1.45, "r²SCAN": -1.71, "PBEsol": -1.32, "LDA": -0.88, "HSE06": -1.79}, "e32_C_per_m2": {"r²SCAN+rVV10": -1.94, "r²SCAN": -1.9, "PBEsol": -1.8, "LDA": -1.77, "HSE06": -1.78}, "e15_C_per_m2": {"r²SCAN+rVV10": -0.21, "r²SCAN": -0.26, "PBEsol": -0.21, "LDA": -0.1, "HSE06": -0.29}, "e24_C_per_m2": {"r²SCAN+rVV10": 0.71, "r²SCAN": 0.71, "PBEsol": 0.75, "LDA": 0.77, "HSE06": 0.62}, "d33_pm_per_V": {"r²SCAN+rVV10": -3.1, "r²SCAN": -2.1, "PBEsol": -2.9, "LDA": -4.1, "HSE06": -1.7}, "d31_pm_per_V": {"r²SCAN+rVV10": -1.7, "r²SCAN": -3.1, "PBEsol": -1.4, "LDA": 0.6, "HSE06": -3.7}, "d32_pm_per_V": {"r²SCAN+rVV10": -3.7, "r²SCAN": -3.4, "PBEsol": -3.6, "LDA": -3.6, "HSE06": -2.9}, "d15_pm_per_V": {"r²SCAN+rVV10": -2.7, "r²SCAN": -3.7, "PBEsol": -2.9, "LDA": -1.3, "HSE06": -4.2}, "d24_pm_per_V": {"r²SCAN+rVV10": 8.6, "r²SCAN": 8.8, "PBEsol": 9.9, "LDA": 9.6, "HSE06": 7.5}, "d33f_pm_per_V": {"r²SCAN+rVV10": -4.77, "r²SCAN": -4.06, "PBEsol": -4.51, "LDA": -5.17, "HSE06": -3.6}, "C11_C22_C33_GPa": {"r²SCAN+rVV10": [359, 371, 363], "r²SCAN": [338, 371, 368], "PBEsol": [349, 360, 353], "LDA": [383, 379, 363], "HSE06": [334, 386, 383]}, "C23_C13_C12_GPa": {"r²SCAN+rVV10": [120, 108, 141], "r²SCAN": [121, 101, 131], "PBEsol": [121, 110, 141], "LDA": [128, 127, 160], "HSE06": [125, 97, 129]}, "C44_C55_C66_GPa": {"r²SCAN+rVV10": [82, 76, 112], "r²SCAN": [80, 70, 107], "PBEsol": [76, 72, 107], "LDA": [81, 80, 115], "HSE06": [83, 69, 107]}, "Hill_bulk_and_shear_moduli_GPa": {"r²SCAN+rVV10": [203, 100], "r²SCAN": [198, 97], "PBEsol": [200, 95], "LDA": [217, 101], "HSE06": [200, 99]}, "gap_eV": {"r²SCAN+rVV10": 3.78, "r²SCAN": 3.86, "PBEsol": 3.37, "LDA": 3.34, "HSE06": 4.98}, "lattice_constants_A": {"r²SCAN+rVV10": [5.283, 5.076, 5.108], "r²SCAN": [5.298, 5.088, 5.123], "PBEsol": [5.267, 5.066, 5.096], "LDA": [5.223, 5.031, 5.056], "HSE06": [5.28, 5.073, 5.109]}, "what_explains_them_in_r²SCAN+rVV10": {"volume_per_cation_site_A3": 34.25, "density_g_per_cm3": 5.943, "by_element": {"Y": {"coordination": 6.4, "bond_A": 2.263, "bader_charge_e": 2.24, "mean_born_charge_e": 4.0, "shift_against_O_pm_per_MV_per_cm": 1.36, "shift_against_O_pm_per_percent_of_strain": -2.16}, "Zr": {"coordination": 6.6, "bond_A": 2.143, "bader_charge_e": 2.69, "mean_born_charge_e": 5.34, "shift_against_O_pm_per_MV_per_cm": 1.04, "shift_against_O_pm_per_percent_of_strain": -1.22}, "O": {"coordination": 3.4, "bond_A": 2.147, "bader_charge_e": -1.35, "mean_born_charge_e": -2.67}}, "largest_shear_stress_that_the_held_shape_leaves_GPa": 0.5, "anions'_mean_polar_shift_A": 0.271, "vacancies'_and_guest_anions'_sites": [{"what": "anion vacancy", "bonded_sites": ["Y", "Zr", "Zr"], "nearest_dopant_A": 2.0}], "effective_polar_frequency_per_cm": 295, "ions'_part_of_the_permittivity_33": {"linear": 24.6, "between fields of ±1 MV/cm": 24.6}, "with_the_ions_clamped": {"e33_C_per_m2": 0.6, "C33_GPa": 415}, "ions'_part_of_e33_C_per_m2": {"linear": -2.33, "between strains of ±0.5%": -2.33}}}, "tetragonal (P4₂/nmc)": {"mean_static_permittivity": {"r²SCAN+rVV10": 42.3, "r²SCAN": 48.3, "PBEsol": 45.3, "LDA": 36.8, "HSE06": 45.5}, "static_permittivity's_principal_values": {"r²SCAN+rVV10": [20.6, 52.8, 53.5], "r²SCAN": [20.5, 61.7, 62.7], "PBEsol": [22.3, 56.0, 57.5], "LDA": [22.9, 43.1, 44.5], "HSE06": [20.7, 57.6, 58.3]}, "mean_optical_permittivity": {"r²SCAN+rVV10": 5.03, "r²SCAN": 5.0, "PBEsol": 5.5, "LDA": 5.51, "HSE06": 4.67}, "Hill_bulk_and_shear_moduli_GPa": {"r²SCAN+rVV10": [193, 70]}, "gap_eV": {"r²SCAN+rVV10": 4.43, "r²SCAN": 4.46, "PBEsol": 3.88, "LDA": 3.83, "HSE06": 5.6}, "lattice_constants_A": {"r²SCAN+rVV10": [5.184, 5.1, 5.102], "r²SCAN": [5.209, 5.111, 5.113], "PBEsol": [5.163, 5.087, 5.089], "LDA": [5.1, 5.048, 5.05], "HSE06": [5.184, 5.093, 5.096]}, "share_of_Hf_and_Zr_with_eight_bonds_of_those_that_vacancies_allow": {"r²SCAN+rVV10": 0.99, "r²SCAN": 0.99, "PBEsol": 0.99, "LDA": 0.99, "HSE06": 0.99}, "what_explains_them_in_r²SCAN+rVV10": {"volume_per_cation_site_A3": 33.72, "density_g_per_cm3": 6.036, "by_element": {"Y": {"coordination": 7.8, "bond_A": 2.301, "bader_charge_e": 2.26, "mean_born_charge_e": 4.01, "shift_against_O_pm_per_MV_per_cm": 1.91}, "Zr": {"coordination": 6.7, "bond_A": 2.157, "bader_charge_e": 2.69, "mean_born_charge_e": 5.42, "shift_against_O_pm_per_MV_per_cm": 1.89}, "O": {"coordination": 3.4, "bond_A": 2.165, "bader_charge_e": -1.35, "mean_born_charge_e": -2.71}}, "largest_shear_stress_that_the_held_shape_leaves_GPa": 0.4, "anions'_mean_tetragonal_shift_along_a_b_c_A": [0.22, 0.04, 0.04], "vacancies'_and_guest_anions'_sites": [{"what": "anion vacancy", "bonded_sites": ["Zr", "Zr", "Zr", "Zr"], "nearest_dopant_A": 4.0}], "effective_polar_frequency_per_cm": 222, "ions'_part_of_the_permittivity_33": {"linear": 47.9, "between fields of ±1 MV/cm": 47.9}}}, "monoclinic (P2₁/c)": {"mean_static_permittivity": {"r²SCAN+rVV10": 19.5, "r²SCAN": 19.9, "PBEsol": 20.4, "LDA": 19.2, "HSE06": 19.2}, "static_permittivity's_principal_values": {"r²SCAN+rVV10": [16.2, 20.5, 21.9], "r²SCAN": [16.6, 20.9, 22.2], "PBEsol": [16.9, 21.3, 22.9], "LDA": [15.9, 20.1, 21.6], "HSE06": [16.3, 19.9, 21.2]}, "mean_optical_permittivity": {"r²SCAN+rVV10": 4.8, "r²SCAN": 4.77, "PBEsol": 5.21, "LDA": 5.2, "HSE06": 4.44}, "Hill_bulk_and_shear_moduli_GPa": {"r²SCAN+rVV10": [169, 88]}, "gap_eV": {"r²SCAN+rVV10": 3.95, "r²SCAN": 4.03, "PBEsol": 3.54, "LDA": 3.47, "HSE06": 5.16}, "lattice_constants_A": {"r²SCAN+rVV10": [5.311, 5.151, 5.24], "r²SCAN": [5.345, 5.174, 5.237], "PBEsol": [5.312, 5.149, 5.22], "LDA": [5.259, 5.107, 5.189], "HSE06": [5.336, 5.17, 5.211]}, "what_explains_them_in_r²SCAN+rVV10": {"angles_deg": [90.0, 90.0, 99.1], "volume_per_cation_site_A3": 35.38, "density_g_per_cm3": 5.753, "by_element": {"Y": {"coordination": 6.4, "bond_A": 2.245, "bader_charge_e": 2.23, "mean_born_charge_e": 3.93, "shift_against_O_pm_per_MV_per_cm": 0.54}, "Zr": {"coordination": 6.6, "bond_A": 2.14, "bader_charge_e": 2.68, "mean_born_charge_e": 5.27, "shift_against_O_pm_per_MV_per_cm": 0.58}, "O": {"coordination": 3.4, "bond_A": 2.146, "bader_charge_e": -1.35, "mean_born_charge_e": -2.63}}, "largest_shear_stress_that_the_held_shape_leaves_GPa": 0.2, "vacancies'_and_guest_anions'_sites": [{"what": "anion vacancy", "bonded_sites": ["Y", "Zr", "Zr"], "nearest_dopant_A": 2.1}], "effective_polar_frequency_per_cm": 344, "ions'_part_of_the_permittivity_33": {"linear": 15.6, "between fields of ±1 MV/cm": 15.6}}}}, "changes": {"from": "ZrO2 with Y on 6.25% of the cation sites and compensating vacancies on 1.56% of the O sites, stress-free", "the polar phase's mean static permittivity": {"r²SCAN+rVV10": 0.5, "r²SCAN": 0.6, "PBEsol": 0.6, "LDA": 0.5, "HSE06": 0.7, "methods_agree_on_the_sign": "yes"}, "the polar phase's e33, in C/m²": {"r²SCAN+rVV10": -0.2, "r²SCAN": -0.18, "PBEsol": -0.2, "LDA": -0.24, "HSE06": -0.18, "methods_agree_on_the_sign": "yes"}, "the polar phase's d33 with its plane clamped, in pm/V": {"r²SCAN+rVV10": -0.65, "r²SCAN": -0.54, "PBEsol": -0.61, "LDA": -0.77, "HSE06": -0.51, "methods_agree_on_the_sign": "yes"}, "the tetragonal phase's mean static permittivity": {"r²SCAN+rVV10": 1.4, "r²SCAN": 1.7, "PBEsol": 2.0, "LDA": 1.1, "HSE06": 2.1, "methods_agree_on_the_sign": "yes"}, "the monoclinic phase's mean static permittivity": {"r²SCAN+rVV10": 0.2, "r²SCAN": 0.2, "PBEsol": 0.2, "LDA": 0.2, "HSE06": 0.2, "methods_agree_on_the_sign": "too close to tell"}}, "r²SCAN+rVV10_structure_of_the_polar_phase": {"cell_A": [[10.565, 0.0, 0.0], [0.0, 10.153, 0.0], [0.0, 0.0, 10.217]], "fractional_positions": {"Y": "0.9884 0.9941 0.9973; 0.9846 0.9886 0.4933", "Zr": "0.0147 0.7562 0.7499; 0.0128 0.7572 0.2472; 0.9829 0.4942 0.0042; 0.9833 0.4884 0.4972; 0.0106 0.2682 0.7664; 0.0145 0.2606 0.2496; 0.7659 0.9899 0.7473; 0.7646 0.9914 0.2475; 0.7357 0.7611 0.0005; 0.7354 0.7587 0.5010; 0.7646 0.4925 0.7493; 0.7635 0.4915 0.2502; 0.7308 0.2572 0.0018; 0.7315 0.2559 0.4986; 0.4835 0.9905 0.0016; 0.4820 0.9896 0.5016; 0.5161 0.7589 0.7521; 0.5157 0.7589 0.2495; 0.4849 0.4925 0.9984; 0.4894 0.4951 0.4995; 0.5156 0.2564 0.7514; 0.5148 0.2578 0.2486; 0.2633 0.9879 0.7552; 0.2611 0.9877 0.2534; 0.2348 0.7572 0.9991; 0.2336 0.7555 0.5000; 0.2663 0.4894 0.7476; 0.2657 0.4960 0.2480; 0.2358 0.2594 0.0029; 0.2536 0.2615 0.4906", "O": "0.8634 0.8539 0.8709; 0.8788 0.8459 0.6251; 0.8635 0.8543 0.3726; 0.8773 0.8500 0.1269; 0.9326 0.5871 0.8204; 0.8152 0.5856 0.5675; 0.9335 0.5871 0.3202; 0.8151 0.5899 0.0699; 0.8652 0.3550 0.8780; 0.8898 0.3518 0.6254; 0.8633 0.3552 0.3759; 0.8826 0.3578 0.1264; 0.9368 0.0897 0.7932; 0.8129 0.0932 0.5672; 0.9248 0.0948 0.3077; 0.8085 0.0928 0.0681; 0.6153 0.8933 0.8750; 0.6324 0.8943 0.6243; 0.6123 0.8942 0.3755; 0.6311 0.8948 0.1238; 0.6820 0.6573 0.8195; 0.5670 0.6600 0.5725; 0.6827 0.6591 0.3206; 0.5666 0.6596 0.0696; 0.6148 0.3936 0.8736; 0.6374 0.3913 0.6241; 0.6143 0.3939 0.3731; 0.6324 0.3941 0.1247; 0.6823 0.1581 0.8208; 0.5608 0.1579 0.5716; 0.6753 0.1573 0.3207; 0.5621 0.1602 0.0711; 0.3683 0.8540 0.8770; 0.3840 0.8557 0.6259; 0.3643 0.8573 0.3760; 0.3841 0.8576 0.1271; 0.4315 0.5892 0.8182; 0.3149 0.5848 0.5679; 0.4335 0.5941 0.3220; 0.3185 0.5916 0.0708; 0.3647 0.3554 0.8711; 0.3917 0.3582 0.6214; 0.3693 0.3609 0.3693; 0.3842 0.3571 0.1219; 0.4298 0.0906 0.8240; 0.3033 0.0917 0.5791; 0.4198 0.1000 0.3321; 0.3159 0.0919 0.0783; 0.1217 0.8841 0.8703; 0.1361 0.8881 0.6251; 0.1184 0.8815 0.3700; 0.1384 0.8878 0.1266; 0.1838 0.6525 0.8208; 0.0697 0.6477 0.5755; 0.1810 0.6540 0.3226; 0.0660 0.6599 0.0693; 0.1170 0.3972 0.8790; 0.1359 0.3563 0.6254; 0.1198 0.3906 0.3773; 0.1346 0.4000 0.1270; 0.1754 0.1540 0.8281; 0.1640 0.1436 0.3512; 0.0737 0.1703 0.0807"}}, "run_times": ["one phase's search with PET-MAD, and its r²SCAN+rVV10 relaxations in our DFT code, 6 runs (95 atoms): 437 to 1,433 s each on 8 vCPUs (AMD EPYC).", "r²SCAN+rVV10 relaxations and responses to fields and strains, for 3 phases, in our DFT code (95 atoms): 2,445 s on 16 vCPUs (AMD EPYC).", "the phases relaxed again in r²SCAN, in our DFT code, with steps from PET-MAD (95 atoms): 183 s on 8 vCPUs (AMD EPYC).", "r²SCAN relaxations and responses to fields and strains, for 3 phases, in our DFT code (95 atoms): 1,480 s on 16 vCPUs (AMD EPYC).", "the phases relaxed again in PBEsol, in our DFT code, with steps from PET-MAD (95 atoms): 173 s on 8 vCPUs (AMD EPYC).", "PBEsol relaxations and responses to fields and strains, for 3 phases, in our DFT code (95 atoms): 1,132 s on 16 vCPUs (AMD EPYC).", "the phases relaxed again in LDA, in our DFT code, with steps from PET-MAD (95 atoms): 148 s on 8 vCPUs (AMD EPYC).", "LDA relaxations and responses to fields and strains, for 3 phases, in our DFT code (95 atoms): 1,401 s on 16 vCPUs (AMD EPYC).", "HSE06 relaxations and responses to fields and strains, for 3 phases, in our DFT code (95 atoms): 325 s on one H200."]}